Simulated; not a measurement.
{"formula": "C12H8Br2GeN2", "space_group": "C2/c", "property": "Bader charges", "method": {"name": "r²SCAN+rVV10, with Bader's analysis of the density", "program": "our DFT code", "known_error": "In our tests on over 100 crystals, our DFT code's and VASP's mean charges of an element differed by 0.01 e in the median, and by about 0.3 e at most, in perchlorates, where our DFT code's match a calculation with all the electrons."}, "notes": ["Sites are numbered by element in the order of the structure's list, and are given only where an element's atoms differ by 0.05 e or more.", "A Bader charge is not an oxidation state: in a salt it's usually smaller, and in an alloy it also counts how the atoms share the space.", "Our own script averages the atoms' charges, and gives any maximum of the density on a bond between two like atoms of a non-metal or metalloid to those atoms."], "caution": "The crystal's structure or ground state is in some doubt; see the notes after the results.", "values": {"mean_charges_e": {"N": -1.38, "H": 0.12, "Ge": 1.11, "C": 0.17, "Br": -0.65}, "charges_of_unlike_sites_e": {"H1": 0.09, "H2": 0.14, "H3": 0.12, "H4": 0.12, "C1": 0.51, "C2": -0.01, "C3": 0.01, "C4": 0.53, "C5": -0.03, "C6": 0.0}, "mean_basin_volumes_Å3": {"N": 12.3, "H": 5.8, "Ge": 19.2, "C": 10.2, "Br": 39.5}}, "structure": {"cell": {"a": 11.124, "b": 14.456, "c": 7.247, "beta": 89.95}, "sites": [["N", "8f", 0.0597, 0.1735, 0.4082], ["H", "8f", 0.0632, 0.4893, 0.3907], ["H", "8f", 0.135, 0.1019, 0.6256], ["H", "8f", 0.1519, 0.3984, 0.6597], ["H", "8f", 0.1891, 0.2438, 0.8002], ["Ge", "4e", 0, 0.0606, 0.25], ["C", "8f", 0.032, 0.2567, 0.3345], ["C", "8f", 0.033, 0.4252, 0.3289], ["C", "8f", 0.0645, 0.3408, 0.4184], ["C", "8f", 0.1142, 0.1699, 0.5712], ["C", "8f", 0.1235, 0.3356, 0.5897], ["C", "8f", 0.1456, 0.2503, 0.6671], ["Br", "8f", 0.2, 0.0771, 0.0279]], "relaxed_in": "r²SCAN+rVV10", "starting_structure": "a measured one from the Crystallography Open Database"}, "ground_state": {"method": "r²SCAN+rVV10", "program": "our DFT code", "energy_above_hull_meV_per_atom": 217, "magnetic_order": "none"}, "notes_on_the_results": {"notes": ["The remaining notes are on the crystal's structure and ground state.", "In our tests on crystals of molecules, so narrow a gap in r²SCAN+rVV10 was typically 25 to 40% narrower than HSE06's, which may itself be too narrow."]}, "run_times": {"this_property": ["Our DFT code, r²SCAN+rVV10 single point with Bader charges (50 atoms, 64 k-points): 29 s on 16 vCPUs (Intel Xeon)."]}}